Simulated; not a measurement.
{"series": "Core levels after adsorption of light diatomic gases on bare Ru(0001)", "what_changes": "the molecule", "about": "These values are gathered from the members' own records, and the series may have further members that aren't given here. A pair of members is compared in the methods that have both. The methods disagree on it if two put it in opposite orders, each by more than any stated margin, and it's otherwise too close to tell if one is within that margin. Signs are counted likewise. A percentage is null where the mean size is within the margin. Agreement between methods doesn't show that they're right.", "quantities": [{"quantity": "shift from the substrate's own line, of a surface atom that the species has changed, in eV", "methods_and_checks": ["Plane-wave PAW DFT in VASP 6.6.1, as the difference of total energies with and without a core hole, corrected on a surface for the hole's periodic images. Each functional takes the same structure, which r²SCAN+rVV10 in our DFT code relaxed, mostly from a learned potential's proposal. Each element's binding energies are tied to one measured line, so the functionals' agreement on their size shows little, and it's their changes between members that test them. The runs have a frozen core, and on our test molecules r²SCAN's 2p shifts of Al, Si, P and S were on average 6 to 7% larger than all-electron PySCF's, by up to 0.6 eV, and some metals' were off by as large a share or more. A small shift whose initial- and final-state parts nearly cancel can be off by a larger one. A member with unlike atoms of an element gives the sort that its note names. Unless the quantity names an element, that atom can be of another element from one member to the next, as the one that binds comes first. Outside metals each face has its own zero, its vacuum level, so a change of binding energy between faces includes that of their potentials, and spectra wouldn't show it as it stands. Members can differ in their site and coverage, and their own records have the known errors."], "members": [{"member": "H2", "note": "3d5/2 of surface Ru bonded to 2 H and 9 Ru; its own record has a doubt", "r²SCAN": -0.2, "RPBE": -0.2, "PBEsol": -0.21}, {"member": "N2", "note": "3d5/2 of surface Ru bonded to 9 Ru, and to N of the species", "r²SCAN": -0.11, "RPBE": -0.1, "PBEsol": -0.1}, {"member": "CO", "note": "3d5/2 of surface Ru bonded to 9 Ru, and to C of the species", "r²SCAN": -0.09, "RPBE": -0.1, "PBEsol": -0.12}, {"member": "NO", "note": "3d5/2 of surface Ru bonded to 9 Ru, and to N of the species", "r²SCAN": -0.27, "RPBE": -0.27, "PBEsol": -0.25}, {"member": "O2", "note": "3d5/2 of surface Ru bonded to 9 Ru, and to O of the species", "r²SCAN": -0.19, "RPBE": -0.19, "PBEsol": -0.16}], "agreement": {"margin": 0.1, "all methods": {"on_each_member's_sign": {"agree": 3, "disagree": 0, "too_close_to_tell": 2}, "on_each_pair's_order": {"agree": 2, "disagree": 0, "too_close_to_tell": 8}}, "RPBE against r²SCAN": {"on_each_member's_sign": {"agree": 3, "disagree": 0, "too_close_to_tell": 2}, "on_each_pair's_order": {"agree": 2, "disagree": 0, "too_close_to_tell": 8}, "mean_difference": 0.0, "mean_absolute_difference_as_percent_of_the_mean_size": 2.3, "mean_absolute_difference_in_changes_between_members_as_percent_of_their_mean_size": null}, "PBEsol against r²SCAN": {"on_each_member's_sign": {"agree": 3, "disagree": 0, "too_close_to_tell": 2}, "on_each_pair's_order": {"agree": 2, "disagree": 0, "too_close_to_tell": 8}, "mean_difference": 0.004, "mean_absolute_difference_as_percent_of_the_mean_size": 11.6, "mean_absolute_difference_in_changes_between_members_as_percent_of_their_mean_size": null}}}, {"quantity": "N 1s binding energy from the Fermi level, in eV", "methods_and_checks": ["Plane-wave PAW DFT in VASP 6.6.1, as the difference of total energies with and without a core hole, corrected on a surface for the hole's periodic images. Each functional takes the same structure, which r²SCAN+rVV10 in our DFT code relaxed, mostly from a learned potential's proposal. Each element's binding energies are tied to one measured line, so the functionals' agreement on their size shows little, and it's their changes between members that test them. The runs have a frozen core, and on our test molecules r²SCAN's 2p shifts of Al, Si, P and S were on average 6 to 7% larger than all-electron PySCF's, by up to 0.6 eV, and some metals' were off by as large a share or more. A small shift whose initial- and final-state parts nearly cancel can be off by a larger one. A member with unlike atoms of an element gives the sort that its note names. Unless the quantity names an element, that atom can be of another element from one member to the next, as the one that binds comes first. Outside metals each face has its own zero, its vacuum level, so a change of binding energy between faces includes that of their potentials, and spectra wouldn't show it as it stands. Members can differ in their site and coverage, and their own records have the known errors."], "members": [{"member": "N2", "note": "1s of N in N2, bonded to N, and to Ru of the surface", "r²SCAN": 400.33, "RPBE": 400.12, "PBEsol": 400.29}, {"member": "NO", "note": "1s of N in NO, bonded to O, and to 3 Ru of the surface", "r²SCAN": 399.78, "RPBE": 399.81, "PBEsol": 400.03}], "agreement": {"margin": 0.1, "all methods": {"on_each_member's_sign": {"agree": 2, "disagree": 0}, "on_each_pair's_order": {"agree": 1, "disagree": 0}}, "RPBE against r²SCAN": {"on_each_member's_sign": {"agree": 2, "disagree": 0}, "on_each_pair's_order": {"agree": 1, "disagree": 0}, "mean_difference": -0.09, "mean_absolute_difference_as_percent_of_the_mean_size": 0.0, "mean_absolute_difference_in_changes_between_members_as_percent_of_their_mean_size": 43.6}, "PBEsol against r²SCAN": {"on_each_member's_sign": {"agree": 2, "disagree": 0}, "on_each_pair's_order": {"agree": 1, "disagree": 0}, "mean_difference": 0.105, "mean_absolute_difference_as_percent_of_the_mean_size": 0.0, "mean_absolute_difference_in_changes_between_members_as_percent_of_their_mean_size": 52.7}}}, {"quantity": "shift of the named atom's line from the free molecule's, in eV", "methods_and_checks": ["Plane-wave PAW DFT in VASP 6.6.1, as the difference of total energies with and without a core hole, corrected on a surface for the hole's periodic images. Each functional takes the same structure, which r²SCAN+rVV10 in our DFT code relaxed, mostly from a learned potential's proposal. Each element's binding energies are tied to one measured line, so the functionals' agreement on their size shows little, and it's their changes between members that test them. The runs have a frozen core, and on our test molecules r²SCAN's 2p shifts of Al, Si, P and S were on average 6 to 7% larger than all-electron PySCF's, by up to 0.6 eV, and some metals' were off by as large a share or more. A small shift whose initial- and final-state parts nearly cancel can be off by a larger one. A member with unlike atoms of an element gives the sort that its note names. Unless the quantity names an element, that atom can be of another element from one member to the next, as the one that binds comes first. Outside metals each face has its own zero, its vacuum level, so a change of binding energy between faces includes that of their potentials, and spectra wouldn't show it as it stands. Members can differ in their site and coverage, and their own records have the known errors."], "members": [{"member": "N2", "note": "1s of N in N2, bonded to N, and to Ru of the surface; counted from free N2's N bonded to N", "r²SCAN": -4.51, "RPBE": -4.69, "PBEsol": -4.42}, {"member": "CO", "note": "1s of C in CO, bonded to O, and to Ru of the surface; counted from free CO's C bonded to O", "r²SCAN": -5.71, "RPBE": -5.81, "PBEsol": -5.58}], "agreement": {"margin": 0.1, "all methods": {"on_each_member's_sign": {"agree": 2, "disagree": 0}, "on_each_pair's_order": {"agree": 1, "disagree": 0}}, "RPBE against r²SCAN": {"on_each_member's_sign": {"agree": 2, "disagree": 0}, "on_each_pair's_order": {"agree": 1, "disagree": 0}, "mean_difference": -0.14, "mean_absolute_difference_as_percent_of_the_mean_size": 2.7, "mean_absolute_difference_in_changes_between_members_as_percent_of_their_mean_size": 6.7}, "PBEsol against r²SCAN": {"on_each_member's_sign": {"agree": 2, "disagree": 0}, "on_each_pair's_order": {"agree": 1, "disagree": 0}, "mean_difference": 0.11, "mean_absolute_difference_as_percent_of_the_mean_size": 2.2, "mean_absolute_difference_in_changes_between_members_as_percent_of_their_mean_size": 3.3}}}, {"quantity": "O 1s binding energy from the Fermi level, in eV", "methods_and_checks": ["Plane-wave PAW DFT in VASP 6.6.1, as the difference of total energies with and without a core hole, corrected on a surface for the hole's periodic images. Each functional takes the same structure, which r²SCAN+rVV10 in our DFT code relaxed, mostly from a learned potential's proposal. Each element's binding energies are tied to one measured line, so the functionals' agreement on their size shows little, and it's their changes between members that test them. The runs have a frozen core, and on our test molecules r²SCAN's 2p shifts of Al, Si, P and S were on average 6 to 7% larger than all-electron PySCF's, by up to 0.6 eV, and some metals' were off by as large a share or more. A small shift whose initial- and final-state parts nearly cancel can be off by a larger one. A member with unlike atoms of an element gives the sort that its note names. Unless the quantity names an element, that atom can be of another element from one member to the next, as the one that binds comes first. Outside metals each face has its own zero, its vacuum level, so a change of binding energy between faces includes that of their potentials, and spectra wouldn't show it as it stands. Members can differ in their site and coverage, and their own records have the known errors."], "members": [{"member": "CO", "note": "1s of O in CO, bonded to C", "r²SCAN": 531.71, "RPBE": 531.69, "PBEsol": 531.75}, {"member": "NO", "note": "1s of O in NO, bonded to N", "r²SCAN": 530.2, "RPBE": 530.28, "PBEsol": 530.38}, {"member": "O2", "note": "1s of O in O2, bonded to O, and to 2 Ru of the surface", "r²SCAN": 531.04, "RPBE": 531.12, "PBEsol": 531.33}], "agreement": {"margin": 0.1, "all methods": {"on_each_member's_sign": {"agree": 3, "disagree": 0}, "on_each_pair's_order": {"agree": 3, "disagree": 0}}, "RPBE against r²SCAN": {"on_each_member's_sign": {"agree": 3, "disagree": 0}, "on_each_pair's_order": {"agree": 3, "disagree": 0}, "mean_difference": 0.0467, "mean_absolute_difference_as_percent_of_the_mean_size": 0.0, "mean_absolute_difference_in_changes_between_members_as_percent_of_their_mean_size": 6.6}, "PBEsol against r²SCAN": {"on_each_member's_sign": {"agree": 3, "disagree": 0}, "on_each_pair's_order": {"agree": 3, "disagree": 0}, "mean_difference": 0.17, "mean_absolute_difference_as_percent_of_the_mean_size": 0.0, "mean_absolute_difference_in_changes_between_members_as_percent_of_their_mean_size": 16.6}}}]}